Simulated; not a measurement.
{"material": "amorphous SiO₂/largely crystalline HfO₂ with an oxide layer of Li, at 10.9×10¹⁴ cations/cm²", "family": "thinner and thicker dipole layers between amorphous silica and largely crystalline hafnia", "design": {"dopant": "Li", "codopant": null, "share": 50, "cations": 12}, "added_cations_1e14_per_cm2": {"Li": 10.88}, "method": "Learned potentials made this structure. NEP89 quenched the two films, and PET-MAD relaxed them, and then, with every mass set to 25 u, melted the middle of the stack at 5000 K, held it at 3200 K for 4.5 ps, cooled it to 1400 K in 9 ps and then to 100 K, and relaxed it. r²SCAN at 500 eV (PAW, Γ point, dipole correction) then relaxed it for up to 12 steps, towards 0.12 eV/Å. Atoms tagged 0 stayed where the potentials put them, and those tagged 2 moved as one body. The undoped stacks' and crystalline oxides' values were calculated beforehand in the DFT code, with the same PAW files. A threshold shift is the vacuum step of a blank, which is the same stack with a layer of HfO₂, less this stack's. The blank's layer has as many cations as this one. What HSE06 adds to the blank is taken from a blank with eight. No cell was tested for whether bonds still join the silica to the hafnia.", "check_against_measurements": "At this dose the method failed its check. With La, Al and Y, mean shifts from the blank were 0.37 V off, where predicting no shift gives 0.29, though the three came out in the measured order. From the stack with no layer, which wasn't the check's zero, they were 0.20 V off. The measured values were interpolated or scaled from other doses, and the other elements and quantities are unchecked at this one. No measured shift was compared for Li.", "limits": "There is no silicon channel, gate metal or fixed charge, and the layer was put at the interface by hand. The potentials have no explicit long-range electrostatics. PET-MAD's energies favour large dipoles more than r²SCAN's do, so it probably exaggerates differences between layers. The slab's free faces can set its gap. The melt's height is fixed by an assumed volume for each oxide, which the added thickness mostly repeats.", "note": "This is one small glass. Its step scatters from glass to glass by 0.6 to 1.2 V, depending on the layer, so only the mean of many is a prediction. A state's shares are as the DFT code divides it among the atoms, and another division would give other shares.", "zero_of_the_shifts": "The blank only adds HfO₂ to HfO₂, which should shift nothing, yet its vacuum step lies 0.41 ± 0.05 V from that of the stack with no layer, for an unknown cause. So the zero of these shifts is unsure by about that much, and those from the blank were mostly more negative than the measured ones.", "threshold_shift_of_all_cells_V": {"mean": -1.073, "standard_error": 0.085, "cells": 125, "mean_from_the_stack_with_no_layer": -0.671}, "r2SCAN": {"vacuum_step_hafnia_less_silica_eV": -0.924, "slab_gap_eV": 3.954, "highest_filled_state_shares": {"O": 0.92, "Si": 0.04, "Hf": 0.0, "Li": 0.04}, "lowest_empty_state_shares": {"O": 0.44, "Si": 0.0, "Hf": 0.53, "Li": 0.03}, "threshold_shift_V": -0.684, "largest_force_left_eV_per_angstrom": 0.1, "dopants": {"Li": {"effective_coordination_number": 3.06, "oxygen_bond_angstrom": 1.953, "share_of_its_oxygens_on_Si": 0.46, "share_of_its_oxygens_on_Hf": 0.75}}, "Si_O_Si_bridges": 42, "oxygens_on_one_Si": 12, "O_O_bonds": 0}, "structure_from_the_learned_potentials": {"cell_angstrom": [10.5, 10.5, 28.0], "elements": "O Si O O O O Si O O O Si O O O Si O O Si O Si O Si O O O Si O Si Si O Si Si O O O O Si O O O O O Si O O O O O Si Si Si Si O O O O O O O O Si O O Si Si Si O O Si O Si O Hf O O O Hf Hf Hf O O O Hf Hf O O O Hf Hf O O Hf O O O O Hf O O Hf Hf Hf O O O O O O Hf O Hf O O O O O Hf O Hf Hf O Hf O Hf O O O O O O Hf O Hf O O O O O Hf Hf O O O O O Li Li Li O Li O Li Li O Li Li O Li Li O Li Li", "tags": "101011110110010110111010100010111101110000100001001010100100000101101100222222211122122112121111122112221122211121212121212121212211221212111211111111111111111111", "positions_angstrom": [[3.257, 9.566, 13.038], [9.276, 6.598, 8.909], [1.429, 10.025, 10.239], [2.996, 5.014, 5.192], [9.528, 0.768, 9.941], [6.83, 7.468, 11.503], [10.103, 7.42, 14.134], [10.388, 10.29, 12.272], [1.563, 6.036, 6.923], [8.903, 6.263, 10.397], [0.296, 0.484, 10.911], [9.256, 2.443, 7.476], [2.486, 1.594, 8.916], [6.987, 8.959, 13.673], [8.118, 1.306, 7.365], [7.476, 10.384, 11.21], [3.034, 6.148, 11.749], [5.619, 5.34, 8.463], [3.649, 0.818, 11.159], [2.794, 0.347, 9.901], [6.321, 2.996, 13.345], [3.418, 9.474, 7.446], [0.408, 2.192, 13.615], [8.483, 7.932, 8.39], [8.151, 0.78, 13.736], [4.455, 5.193, 5.895], [5.246, 6.572, 5.532], [1.819, 4.564, 6.259], [4.046, 0.433, 12.683], [4.248, 5.209, 7.552], [4.69, 3.22, 13.369], [1.142, 3.416, 10.307], [0.973, 4.758, 13.886], [0.247, 4.142, 11.526], [0.328, 7.123, 8.855], [7.352, 5.01, 12.009], [7.114, 10.318, 12.909], [2.573, 4.13, 10.177], [0.644, 3.569, 8.763], [4.739, 2.2, 7.609], [10.146, 8.079, 6.481], [4.772, 8.794, 6.87], [8.02, 6.478, 11.75], [6.522, 4.073, 7.944], [7.016, 1.912, 6.331], [3.622, 9.763, 9.048], [6.17, 6.789, 7.99], [7.899, 2.509, 11.218], [5.922, 2.996, 6.853], [5.887, 7.631, 6.617], [7.993, 1.154, 10.304], [8.675, 8.676, 6.965], [1.076, 1.919, 10.946], [8.685, 10.321, 7.014], [3.818, 1.803, 13.631], [0.257, 4.085, 6.156], [2.465, 3.141, 6.78], [9.187, 6.901, 12.851], [2.119, 8.528, 7.299], [7.323, 1.287, 8.78], [10.026, 3.853, 7.609], [3.101, 0.407, 6.713], [5.366, 3.873, 5.593], [3.751, 4.949, 10.953], [0.922, 7.451, 7.362], [7.597, 3.501, 12.492], [4.359, 3.788, 11.907], [9.201, 5.213, 8.01], [0.07, 3.68, 13.148], [5.026, 5.329, 9.963], [3.167, 1.871, 7.461], [7.318, 8.254, 6.127], [9.721, 2.552, 21.279], [8.366, 9.556, 22.739], [3.115, 6.052, 22.749], [8.365, 6.051, 22.741], [9.734, 6.05, 21.272], [7.064, 4.299, 22.378], [9.733, 9.553, 21.27], [6.816, 8.822, 17.866], [9.43, 4.014, 16.774], [6.463, 0.934, 16.997], [1.819, 7.801, 22.379], [7.07, 7.802, 22.37], [1.099, 0.111, 18.266], [8.307, 0.816, 20.789], [5.916, 2.554, 22.807], [8.073, 5.07, 15.663], [5.212, 9.846, 17.192], [3.057, 4.294, 20.798], [4.564, 7.417, 17.049], [1.811, 0.804, 22.386], [1.162, 7.561, 13.671], [1.919, 8.274, 16.803], [4.312, 9.674, 15.467], [4.249, 6.023, 19.259], [2.766, 8.572, 14.884], [0.663, 2.552, 22.808], [5.586, 4.299, 20.994], [2.741, 1.122, 18.704], [8.605, 4.174, 18.642], [4.481, 6.052, 21.276], [0.338, 4.299, 20.996], [5.926, 6.057, 22.799], [8.897, 3.771, 13.526], [7.592, 5.899, 17.492], [3.07, 7.804, 20.795], [5.585, 0.806, 20.994], [4.469, 2.553, 21.285], [9.548, 2.54, 19.19], [0.284, 9.619, 16.805], [4.164, 4.353, 17.121], [5.927, 9.55, 22.8], [5.629, 0.407, 12.749], [5.596, 7.803, 20.982], [6.932, 3.107, 18.657], [7.064, 0.805, 22.378], [6.682, 6.393, 14.928], [4.481, 9.554, 21.278], [10.165, 0.438, 14.156], [3.107, 2.555, 22.767], [3.204, 7.554, 18.447], [8.308, 4.293, 20.79], [4.954, 5.76, 15.753], [0.674, 6.055, 22.803], [6.47, 3.89, 15.999], [3.115, 9.555, 22.75], [1.764, 2.814, 18.282], [0.337, 0.806, 20.995], [3.056, 0.816, 20.8], [2.95, 4.391, 18.707], [1.862, 6.0, 18.25], [1.812, 4.299, 22.385], [8.358, 2.554, 22.758], [1.434, 10.258, 15.115], [0.348, 7.802, 20.986], [4.001, 9.576, 18.887], [8.321, 7.804, 20.785], [5.506, 2.715, 17.389], [8.032, 7.516, 18.612], [9.633, 8.364, 17.923], [0.673, 9.549, 22.802], [9.679, 0.717, 16.185], [9.721, 6.336, 15.315], [4.266, 2.621, 19.189], [7.84, 1.064, 15.728], [0.018, 2.129, 17.618], [7.678, 8.15, 15.063], [3.916, 1.178, 17.099], [1.056, 5.927, 12.237], [4.22, 4.305, 14.438], [0.224, 6.73, 18.015], [2.843, 5.477, 13.68], [9.469, 5.987, 19.219], [0.472, 4.907, 15.709], [7.856, 1.424, 19.014], [9.654, 8.84, 14.829], [3.153, 0.918, 15.349], [7.035, 8.714, 10.252], [3.768, 6.868, 14.57], [2.533, 8.037, 11.99], [5.911, 7.567, 13.193]]}, "structure_after_r2SCAN": {"cell_angstrom": [10.5, 10.5, 28.0], "elements": "O Si O O O O Si O O O Si O O O Si O O Si O Si O Si O O O Si O Si Si O Si Si O O O O Si O O O O O Si O O O O O Si Si Si Si O O O O O O O O Si O O Si Si Si O O Si O Si O Hf O O O Hf Hf Hf O O O Hf Hf O O O Hf Hf O O Hf O O O O Hf O O Hf Hf Hf O O O O O O Hf O Hf O O O O O Hf O Hf Hf O Hf O Hf O O O O O O Hf O Hf O O O O O Hf Hf O O O O O Li Li Li O Li O Li Li O Li Li O Li Li O Li Li", "tags": "101011110110010110111010100010111101110000100001001010100100000101101100222222211122122112121111122112221122211121212121212121212211221212111211111111111111111111", "positions_angstrom": [[3.287, 9.656, 12.983], [9.276, 6.598, 8.909], [1.452, 10.069, 10.264], [2.996, 5.014, 5.192], [9.563, 0.853, 9.907], [6.865, 7.571, 11.528], [10.159, 7.562, 14.082], [10.364, 10.373, 12.246], [1.563, 6.036, 6.923], [8.882, 6.273, 10.388], [0.318, 0.552, 10.895], [9.256, 2.443, 7.476], [2.486, 1.594, 8.916], [7.112, 9.099, 13.703], [8.118, 1.306, 7.365], [7.537, 10.479, 11.221], [3.031, 6.181, 11.698], [5.619, 5.34, 8.463], [3.72, 0.877, 11.116], [2.823, 0.365, 9.905], [6.359, 3.059, 13.3], [3.418, 9.474, 7.446], [0.492, 2.301, 13.572], [8.483, 7.932, 8.39], [8.205, 0.96, 13.694], [4.455, 5.193, 5.895], [5.246, 6.572, 5.532], [1.819, 4.564, 6.259], [4.099, 0.513, 12.65], [4.248, 5.209, 7.552], [4.733, 3.302, 13.334], [1.176, 3.462, 10.294], [1.007, 4.877, 13.855], [0.302, 4.223, 11.495], [0.328, 7.123, 8.855], [7.366, 5.106, 12.048], [7.187, 10.447, 12.914], [2.611, 4.158, 10.109], [0.644, 3.569, 8.763], [4.739, 2.2, 7.609], [10.146, 8.079, 6.481], [4.772, 8.794, 6.87], [8.045, 6.563, 11.757], [6.522, 4.073, 7.944], [7.016, 1.912, 6.331], [3.622, 9.763, 9.048], [6.17, 6.789, 7.99], [7.94, 2.615, 11.165], [5.922, 2.996, 6.853], [5.887, 7.631, 6.617], [8.031, 1.23, 10.291], [8.675, 8.676, 6.965], [1.113, 1.974, 10.948], [8.685, 10.321, 7.014], [3.868, 1.884, 13.592], [0.257, 4.085, 6.156], [2.465, 3.141, 6.78], [9.25, 7.009, 12.804], [2.119, 8.528, 7.299], [7.323, 1.287, 8.78], [10.026, 3.853, 7.609], [3.101, 0.407, 6.713], [5.366, 3.873, 5.593], [3.76, 4.981, 10.921], [0.922, 7.451, 7.362], [7.641, 3.582, 12.468], [4.37, 3.822, 11.865], [9.201, 5.213, 8.01], [0.124, 3.783, 13.117], [5.047, 5.363, 9.957], [3.167, 1.871, 7.461], [7.318, 8.254, 6.127], [9.775, 2.756, 21.186], [8.42, 9.76, 22.646], [3.169, 6.255, 22.656], [8.42, 6.255, 22.647], [9.788, 6.254, 21.179], [7.118, 4.503, 22.285], [9.788, 9.757, 21.177], [6.888, 8.966, 17.697], [9.481, 4.176, 16.687], [6.537, 1.121, 16.925], [1.873, 8.005, 22.286], [7.125, 8.006, 22.277], [1.188, 0.267, 18.22], [8.361, 1.02, 20.696], [5.97, 2.758, 22.714], [8.121, 5.234, 15.579], [5.287, 10.039, 17.086], [3.112, 4.498, 20.705], [4.584, 7.58, 16.929], [1.865, 1.008, 22.293], [1.218, 7.678, 13.616], [1.956, 8.416, 16.734], [4.35, 9.84, 15.386], [4.315, 6.217, 19.162], [2.827, 8.693, 14.842], [0.717, 2.756, 22.715], [5.64, 4.503, 20.901], [2.816, 1.316, 18.612], [8.658, 4.36, 18.555], [4.535, 6.256, 21.183], [0.392, 4.503, 20.903], [5.98, 6.261, 22.706], [8.955, 3.859, 13.48], [7.648, 6.076, 17.405], [3.124, 8.008, 20.701], [5.639, 1.01, 20.901], [4.523, 2.757, 21.192], [9.604, 2.731, 19.094], [0.358, 9.795, 16.763], [4.222, 4.543, 17.038], [5.981, 9.754, 22.707], [5.677, 0.463, 12.726], [5.65, 8.007, 20.889], [6.982, 3.303, 18.568], [7.118, 1.008, 22.284], [6.744, 6.57, 14.857], [4.535, 9.757, 21.185], [10.225, 0.564, 14.114], [3.161, 2.759, 22.674], [3.267, 7.739, 18.366], [8.362, 4.497, 20.697], [5.009, 5.92, 15.663], [0.728, 6.259, 22.71], [6.529, 4.061, 15.912], [3.169, 9.759, 22.657], [1.837, 2.994, 18.181], [0.391, 1.01, 20.902], [3.11, 1.019, 20.706], [3.004, 4.582, 18.617], [1.915, 6.185, 18.19], [1.867, 4.503, 22.292], [8.412, 2.758, 22.665], [1.496, 10.398, 15.054], [0.402, 8.006, 20.892], [4.094, 9.758, 18.798], [8.375, 8.008, 20.692], [5.563, 2.901, 17.304], [8.087, 7.692, 18.53], [9.684, 8.559, 17.869], [0.727, 9.753, 22.708], [9.734, 0.866, 16.132], [9.779, 6.488, 15.269], [4.325, 2.817, 19.099], [7.916, 1.283, 15.665], [0.078, 2.334, 17.523], [7.78, 8.332, 15.135], [3.984, 1.359, 17.004], [1.087, 6.047, 12.205], [4.278, 4.41, 14.382], [0.277, 6.918, 17.903], [2.887, 5.569, 13.639], [9.53, 6.178, 19.123], [0.496, 5.046, 15.672], [7.923, 1.621, 18.903], [9.729, 8.979, 14.785], [3.183, 1.059, 15.283], [7.039, 8.826, 10.3], [3.842, 6.999, 14.444], [2.643, 8.076, 11.971], [6.024, 7.7, 13.263]]}, "run_times": ["melt and quench of 2 cells with the learned potential PET-MAD, 64 runs (162 atoms): 2,382 to 5,534 s each on 4 vCPUs (AMD EPYC, Intel Xeon).", "r²SCAN relaxation, 125 runs (162 atoms): 84 to 815 s each on 16 vCPUs (AMD EPYC, Intel Xeon).", "HSE06 single point, 4 runs (162 atoms): 413 to 590 s each on 16 vCPUs (AMD EPYC)."]}